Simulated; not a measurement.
{"formula": "Rb2LiUSe4", "space_group": "P2/m", "property": "magnetic ground state among collinear orders", "method": {"name": "r²SCAN+rVV10", "program": "dft", "known_error": "On compounds of Ce, Yb and the actinides in our tests, it told rightly whether a magnet has a net moment or is an antiferromagnet in 29 of 41, and gave moments to 30 of 43 that have no magnetic order. Its competing phases and elements may have used any of our builds. Put on one zero, their energies agreed within 0.13 meV per atom in nine of ten, but about one magnetic run in fifty ended in another state."}, "notes": ["The moments are spins alone, and a site's is that within a sphere whose radius is about 0.4 of its atom's shortest bond.", "A label such as Se1 counts that element's sites, in the structure's order.", "The values with spin–orbit coupling rest on a further run, with no atom moved and the spins started along c. All the others leave it out. A small change in an actinide's spin doesn't show that the coupling matters little.", "A partly filled 5f shell has several states in r²SCAN, and a calculation can end in one that is up to 0.1 eV per atom above the lowest, with another gap and another ranking of the magnetic orders.", "The moments on uranium are the spins alone, without the orbital moment, which opposes the spin and is usually as large or larger. The real moments on uranium, and their order, may be quite different, or they may vanish.", "r²SCAN puts the filled 5f levels of uranium too high and the empty ones too low, so the real gap may be much wider than r²SCAN's.", "With spin–orbit coupling a gap in r²SCAN+rVV10 is usually too narrow, so it needn't be nearer the real one than the gap without."], "caution": "Some of these results are doubtful; see the notes after them.", "values": {"magnetic_order": "antiferromagnetic", "kind_of_order_is_decided_in_this_method": true, "net_moment_μB_per_formula_unit": 0.0, "site_moments_μB": {"U": [1.33, -1.33], "Se1": [0.08, -0.08]}, "with_spin_orbit": {"sizes_of_spin_moments_μB": {"U": 1.19}}, "without_it_on_the_same_k_points": {"sizes_of_spin_moments_μB": {"U": 1.33}}, "list_of_orders": [{"order": "the ground state's order (spins opposed in all of the U–U pairs at 4.27 Å, none at 7.01 Å and all at 8.16 Å)", "energy_meV_per_magnetic_atom": -9.0}, {"order": "spins opposed in all of the U–U pairs at 4.27 Å, none at 7.01 Å and none at 8.16 Å", "energy_meV_per_magnetic_atom": -8.8}, {"order": "spins opposed in all of the U–U pairs at 4.27 Å, all at 7.01 Å and none at 8.16 Å", "energy_meV_per_magnetic_atom": -6.4}, {"order": "spins opposed in all of the U–U pairs at 4.27 Å, all at 7.01 Å and all at 8.16 Å", "energy_meV_per_magnetic_atom": -5.9}, {"order": "parallel spins", "energy_meV_per_magnetic_atom": 0}]}, "structure": {"cell": {"a": 7.013, "b": 4.273, "c": 8.157, "beta": 107.14}, "sites": [["Rb", "1a", 0, 0, 0], ["Rb", "1e", 0.5, 0.5, 0], ["Li", "1f", 0, 0.5, 0.5], ["U", "1g", 0.5, 0, 0.5], ["Se", "2m", 0.2504, 0, 0.6913], ["Se", "2n", 0.2746, 0.5, 0.3099]], "relaxed_in": "r²SCAN+rVV10", "starting_structure": "a calculated one from the Alexandria database"}, "ground_state": {"method": "r²SCAN+rVV10", "program": "dft", "energy_above_hull_meV_per_atom": 44}, "notes_on_the_results": {"notes": ["By their coarse meshes of k-points, the list's energies can be several meV off.", "Spins are opposed in all of the U–U pairs at 4.27 Å. The spins form alternating (011) layers, 3.7 Å apart.", "This is the lowest state found from nine collinear starts. The list's distances and energies, per U, are from rougher runs with fewer k-points, on the structure relaxed from parallel spins. With the full k-points, and relaxed only where that promised a gain, this state lies 8.3 meV per U below parallel spins. Relaxing this order promised next to no gain, so its structure is the one to which the parallel start relaxed. The list leaves out further states, from −2.1 up."]}}